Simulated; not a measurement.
{"formula": "InSiO3", "space_group": "P-31m", "property": "point defect", "of": {"defect": "C on O's site"}, "method": {"name": "HSE06 supercell at one k-point, with the atoms held where r²SCAN left them after a search in PBEsol, and corrected for its size", "program": "VASP 6.6.1, with our DFT code for the band gap and the permittivities, and pydefect 0.10.1 for the correction", "known_error": "Only two deep acceptors' levels were checked, which were 0.06 and 0.13 eV deeper than measured."}, "notes": ["Only the nearest neighbours are listed, so longer bonds may be left out.", "The remaining notes are on the crystal's structure and ground state.", "The gap in r²SCAN is typically 20 to 30% too narrow, by our tests."], "caution": "Some of these results are doubtful; see the notes after them.", "values": {"host_band_gap_eV": 4.35, "stable_charges": [4, 2, 0, -1, -2], "transition_levels": [{"charges": "+4/+2", "above_valence_band_eV": 1.46, "below_conduction_band_eV": 2.89}, {"charges": "+2/0", "above_valence_band_eV": 2.09, "below_conduction_band_eV": 2.26}, {"charges": "0/-1", "above_valence_band_eV": 2.17, "below_conduction_band_eV": 2.18}, {"charges": "-1/-2", "above_valence_band_eV": 3.27, "below_conduction_band_eV": 1.08}]}, "structure": {"cell": {"a": 4.75, "c": 6.827}, "sites": [["In", "2e", 0, 0, 0.3007], ["Si", "2c", "1/3", "2/3", 0], ["O", "6k", 0.379, 0, 0.1437]], "relaxed_in": "r²SCAN", "starting_structure": "a calculated one from the Alexandria database"}, "ground_state": {"method": "r²SCAN", "program": "our DFT code", "energy_above_hull_meV_per_atom": 74, "magnetic_order": "none"}, "notes_on_the_results": {"notes": ["Charges from +4 to −2 were calculated, in a supercell of 80 atoms whose images lie 10.7 Å apart. There, at one mean-value k-point, away from Γ, VASP relaxed 23 defect structures with PBEsol, and then, with r²SCAN, the best at each charge that the defect held. A relaxation stops, often at its first step in the second functional, once it is predicted to gain under 4 meV more in the first or 8 meV in the second, and that gain is counted. One that runs out of steps may have up to 50 meV left. The size correction (after Kumagai and Oba) uses a static permittivity of 7.6 to 9.2 by axis. Of two sites it is on the one that is lowest at a charge of −2, by 0.06 eV in PBEsol. Its other charges were started only there, and on another site its levels may differ.", "VASP then ran HSE06 on eight of the defect's structures and on the perfect cell, with the atoms held. Those are the states that were stable in r²SCAN or might become so, and the hybrid hasn't tested any other charge. The valence-band top is the perfect cell's highest level, moved by r²SCAN's step from its k-point to the true top, and the gap of 4.4 eV is HSE06's by our DFT code.", "As the Fermi level rises through the gap, the defect's charge goes from +4 to +2, then 0, then −1, then −2. (+4/+2) lies 1.46 eV above the valence-band top and 2.89 eV below the conduction-band bottom. It takes more than one electron at once (negative U), and there the charge +3 lies 0.63 eV higher. (+2/0) lies 2.09 eV above the valence-band top and 2.26 eV below the conduction-band bottom. It takes more than one electron at once (negative U), and there the charge +1 lies 0.79 eV higher. (0/−1) lies 2.17 eV above the valence-band top and 2.18 eV below the conduction-band bottom. (−1/−2) lies 3.27 eV above the valence-band top and 1.08 eV below the conduction-band bottom.", "Counting from the valence-band top, the study from r²SCAN's energies, in the same gap, has (+4/+2) at 1.45 eV; (+2/0) at 1.96 eV; (0/−1) at 2.09 eV; (−1/−2) at 3.32 eV.", "At a charge of −2, it has 2 Si at 1.86 Å and 2 In at 2.06 to 2.20 Å, where O had 2 Si at 1.78 Å and 1 In at 2.10 Å, and lies 0.3 Å off the site, and one In atom has moved 0.9 Å towards the defect's site. At a charge of −1, with one unpaired electron and 70% of the atoms' spin on one C, it has 2 Si at 1.85 Å and 1 In at 2.07 Å, where O had 2 Si at 1.78 Å and 1 In at 2.10 Å. At a charge of 0, it has 2 Si at 1.87 Å and 1 In at 2.11 Å, where O had 2 Si at 1.78 Å and 1 In at 2.10 Å. At a charge of +2, it has 1 O at 1.28 Å and 2 Si at 1.85 Å, where O had 2 Si at 1.78 Å and 1 In at 2.10 Å (of which 1 In is now 4.58 Å away), and lies 1.9 Å off the site, and one O atom has moved 0.9 Å away from the defect's site. At a charge of +4, it has 1 O at 1.14 Å, where O had 2 Si at 1.78 Å and 1 In at 2.10 Å (of which 1 In is now 3.13 Å away and 2 Si are now 3.38 to 3.45 Å away), and lies 1.9 Å off the site, and one O atom has moved 2.2 Å off its site.", "At a charge of +4, HSE06 leaves a force of 0.8 eV/Å, net of any in the perfect cell, on an atom, so that state might gain up to some tenths of an eV by relaxing.", "HSE06 often makes so wide a gap too narrow, by a few tenths of an eV or, in the widest, by over 2 eV, so levels may lie further from one edge or both than is given, and one just inside the true gap may be missed.", "The remaining notes are on the crystal's structure and ground state.", "The crystal's relaxation began in space group P-1 with 10 atoms in the primitive cell, and ended within 0.03 Å of the higher symmetry of space group P-31m."]}, "run_times": {"this_property": ["Our DFT code, r²SCAN single point, 2 runs (10 atoms): 4 s (75 k-points) and 8 s (288 k-points) on 4 vCPUs.", "Our DFT code, HSE06 single point with band energies (10 atoms, 45 k-points, bands at 5 k-points): 41 s on 16 vCPUs (AMD EPYC).", "Our DFT code, r²SCAN single point with band energies (10 atoms, 144 k-points, bands at 4 k-points): 11 s on 4 vCPUs (Intel Xeon 6975P-C).", "Our DFT code, r²SCAN DFPT Γ-point phonons, permittivity and Born charges with their ground state (10 atoms, 75 k-points, further k-points of its own for the field's response): 18 s on 16 vCPUs (AMD EPYC).", "pydefect, finite-size charge corrections, 49 runs: 2 to 6 s each on 4 vCPUs (AMD EPYC), summing to 2.5 min.", "Its runs, timed or not, include those on the perfect crystal, and the semilocal search for the defect's structures."]}}